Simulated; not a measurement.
{"formula": "Ba3Al2Ge2", "space_group": "C2/m", "property": "Bader charges", "method": {"name": "r²SCAN, with Bader's analysis of the density", "program": "our DFT code", "known_error": "In our tests on over 100 crystals, our DFT code's and VASP's mean charges of an element differed by 0.01 e in the median, and by about 0.3 e at most, in perchlorates, where our DFT code's match a calculation with all the electrons."}, "notes": ["Sites are numbered by element in the order of the structure's list, and are given only where an element's atoms differ by 0.05 e or more.", "A Bader charge is not an oxidation state: in a salt it's usually smaller, and in an alloy it also counts how the atoms share the space.", "Our own script averages the atoms' charges, and gives any maximum of the density on a bond between two like atoms of a non-metal or metalloid to those atoms.", "Electrons between the atoms, as in an electride, count as an atom's unless the density has a maximum there."], "caution": "The crystal's structure or ground state is in some doubt; see the notes after the results.", "structure": {"cell": {"a": 12.638, "b": 4.822, "c": 8.188, "beta": 115.03}, "sites": [["Ba", "2a", 0, 0, 0], ["Ba", "4i", 0.1734, 0, 0.602], ["Al", "4i", 0.2991, 0, 0.0737], ["Ge", "4i", 0.4986, 0, 0.6625]], "relaxed_in": "r²SCAN", "starting_structure": "a calculated one from the Alexandria database"}, "values": {"mean_charges_e": {"Ba": 1.16, "Al": -0.17, "Ge": -1.57}, "charges_of_unlike_sites_e": {"Ba1": 1.23, "Ba2": 1.12}, "mean_basin_volumes_Å3": {"Ba": 31.0, "Al": 28.2, "Ge": 38.4}}, "ground_state": {"method": "r²SCAN", "program": "our DFT code", "energy_above_hull_meV_per_atom": 96, "magnetic_order": "none"}, "notes_on_the_results": {"notes": ["The remaining notes are on the crystal's structure and ground state.", "The crystal lies 96 meV per atom above another structure of this formula, one from the Materials Project in space group Immm."]}, "run_times": {"this_property": ["Our DFT code, r²SCAN single point with Bader charges (7 atoms, 420 k-points): 11 s on 16 vCPUs (Intel Xeon)."]}}